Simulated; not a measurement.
{"formula": "CoMoTeO6", "space_group": "P2_12_12", "property": "dielectric response", "method": {"name": "r²SCAN+U+rVV10 (U = 2.3 eV on Co and 2.7 eV on Mo) finite displacements for the vibrations and the Born charges, by forces and Berry phases, and HSE06 perturbation theory for the electronic permittivity, at 0 K, in its magnetic order", "program": "dft", "known_error": "In our tests of this method on magnetic insulators in which HSE06 gave a value, most of them with a U, the electronic permittivity was typically 5% from the measured one (12 crystals, whose mean errors reached 10%), and the static one typically 7% (15, many measured at room temperature, whose mean errors reached 21%), but no tested crystal was made of layers or chains."}, "notes": ["Perturbation theory here doesn't take r²SCAN with spin, so the electronic permittivity is HSE06's, on the same structure.", "The indices and the reflectance, at normal incidence, hold well below the gap and above the vibrations, and the polarisability is by Clausius and Mossotti's relation. A single permittivity is a mean over directions, and the single index and the reflectance follow from the mean electronic permittivity. The principal indices are listed lowest first, and the birefringence is their spread.", "Tensors have x along a and y in the plane of a and b, and a Born tensor is that of the atom at its site's listed position, with a row for each direction of the field. An element's sites are numbered in the structure's order.", "The listed frequencies are harmonic, at Γ and transverse, with each degenerate set given once. Stability away from Γ wasn't calculated.", "The static permittivity is for a cell that keeps its shape, so it leaves out any part from a piezoelectric strain.", "The values leave out spin–orbit coupling.", "The remaining notes are on the crystal's structure and ground state.", "In our tests on oxides, the gap in r²SCAN with a U missed measured ones by 0.5 eV on average, and was about as often too wide as too narrow.", "r²SCAN+U+rVV10 can choose the wrong magnetic order, or give one to a crystal that really has none."], "structure": {"cell": {"a": 5.058, "b": 5.218, "c": 8.758}, "sites": [["Co", "2a", 0, 0, 0.0232], ["Mo", "2b", 0, 0.5, 0.6912], ["Te", "2b", 0, 0.5, 0.25], ["O", "4c", 0.1574, 0.7108, 0.5722], ["O", "4c", 0.2194, 0.3181, 0.1098], ["O", "4c", 0.2451, 0.8143, 0.2033]], "relaxed_in": "r²SCAN+U+rVV10 (U = 2.3 eV on Co and 2.7 eV on Mo)", "starting_structure": "a measured one from the Crystallography Open Database"}, "values": {"static_permittivity": 14.5, "electronic_permittivity": 4.43, "ionic_permittivity": 10.1, "refractive_index": 2.11, "principal_refractive_indices": [1.951, 2.16, 2.198], "birefringence": 0.247, "reflectance_below_the_gap": 0.127, "electronic_polarisability_Å3_per_formula_unit": 14.7, "static_permittivity_tensor": [[15.4, 0, 0], [0, 20.8, 0], [0, 0, 7.41]], "electronic_permittivity_tensor": [[4.67, 0, 0], [0, 4.83, 0], [0, 0, 3.81]], "born_charges_e": [{"site": "Co", "mean": 2.41, "tensor": [[2.32, -0.51, 0], [0.31, 2.3, 0], [0, 0, 2.62]]}, {"site": "Mo", "mean": 5.13, "tensor": [[5.67, -0.14, 0], [-0.88, 5.76, 0], [0, 0, 3.95]]}, {"site": "Te", "mean": 4.85, "tensor": [[5.29, 1.3, 0], [0.74, 6.19, 0], [0, 0, 3.05]]}, {"site": "O1", "mean": -1.62, "tensor": [[-1.43, -1.09, 0.42], [-1.0, -1.86, 0.64], [0.41, 0.58, -1.56]]}, {"site": "O2", "mean": -1.98, "tensor": [[-2.04, 0.09, 0.62], [0.21, -2.12, -0.42], [0.45, -0.15, -1.78]]}, {"site": "O3", "mean": -2.6, "tensor": [[-3.17, -2.04, -0.66], [-2.21, -3.14, -0.37], [-0.91, -0.59, -1.47]]}], "infrared_active_frequencies_cm-1": [56, 72, 98, 106, 123, 129, 137, 155, 155, 173, 180, 184, 195, 198, 238, 245, 259, 262, 266, 298, 312, 324, 338, 351, 356, 393, 410, 414, 435, 514, 617, 634, 647, 661, 678, 778, 900, 909, 964], "permittivity_that_each_adds": [0.0, 0.35, 0.23, 0.15, 0.27, 0.71, 0.31, 0.11, 0.24, 0.01, 0.03, 0.19, 0.34, 0.04, 0.13, 0.25, 2.35, 1.24, 0.0, 0.16, 0.02, 0.21, 0.0, 0.38, 0.3, 0.01, 0.01, 0.4, 0.3, 0.0, 0.02, 0.02, 0.28, 0.49, 0.31, 0.03, 0.11, 0.06, 0.03], "other_optical_frequencies_cm-1": [106, 117, 152, 174, 281, 305, 377, 385, 479, 699, 786, 973], "highest_polar_longitudinal_frequency_cm-1": 981}, "measured": ["Measured: static permittivity 10.07 (polycrystal, kHz capacitance)."], "ground_state": {"method": "r²SCAN+U+rVV10", "program": "dft", "energy_above_hull_meV_per_atom": 12, "magnetic_order": "antiferromagnetic"}, "notes_on_the_results": {"notes": ["Light that passes straight through the layers has indices of 2.160 and 2.198, which differ by 0.038.", "For a field straight across the layers the static permittivity is 7.41. Of the 10.1 that the ions add to the mean permittivity, 2.35 comes from the vibration at 259 cm⁻¹ (kinetic energy 66% O, 15% Te and 12% Mo) and 1.24 from that at 262 cm⁻¹ (36% O, 31% Co, 16% Te and 16% Mo). The lowest vibration that adds 0.1 or more is at 72 cm⁻¹ (49% Te, 28% O and 21% Mo), and adds 0.35. The polar vibrations' mean frequency, weighted by what each adds and taken over inverse squares, is 186 cm⁻¹.", "The lowest optical vibration's kinetic energy is 39% Mo, 31% Te and 23% O, and the highest one's 90% O.", "For comparison, the crystal was relaxed again and calculated wholly in PBEsol, with a U of 3.32 eV on Co and 4.38 eV on Mo, without dispersion forces. Its volume there is 0.3% larger. That gives a mean electronic permittivity of 5.24 and a static one of 15.7, with the lowest vibration at 53 cm⁻¹. That relaxation, and any run in PBEsol with phonons or Berry phases, count in this record's times, but not in its values."]}, "run_times": {"this_property": ["r²SCAN+U+rVV10 finite-difference Γ-point phonons with their ground state (18 atoms, 64 k-points, spin-polarised): 83 min on 16 vCPUs (AMD EPYC).", "r²SCAN+U+rVV10 single point with Berry-phase polarisation, 21 runs (18 atoms, 144 k-points, spin-polarised): 84 s to 3.9 min each on 16 vCPUs, summing to 45 min.", "r²SCAN+U+rVV10 single point with Berry-phase polarisation, 7 runs (18 atoms, 144 k-points, spin-polarised): 20 to 23 s each on one H100 GPU, summing to 2.5 min.", "HSE06 single point (18 atoms, 18 k-points, spin-polarised): 1.7 min on 16 vCPUs (AMD EPYC).", "HSE06 DFPT permittivity and Born charges with their ground state (18 atoms, 18 k-points, spin-polarised): 13 min on 16 vCPUs (AMD EPYC 9R45).", "PBEsol+U single point, 4 runs (18 atoms, spin-polarised): from 11 s (24 k-points, light settings) to 31 s (48 k-points) on 4 vCPUs, summing to 80 s.", "PBEsol+U search for the lowest filling of the orbitals, 2 runs (18 atoms, 18 k-points, spin-polarised, light settings): 18 to 94 s each on 4 vCPUs.", "PBEsol+U relaxation, 2 runs (18 atoms, spin-polarised): 28 s (150 k-points, 2 steps) and 31 s (48 k-points, 8 steps) on 16 vCPUs (Intel Xeon).", "PBEsol+U single point with band energies, 2 runs (18 atoms, 150 k-points, spin-polarised): 80 s (bands at 101 k-points) and 84 s (bands at 24 k-points) on 4 vCPUs.", "PBEsol+U DFPT Γ-point phonons, permittivity and Born charges with their ground state (18 atoms, 64 k-points, 240-point k-mesh for the field's response in a reduced basis, spin-polarised): 31 min on 16 vCPUs (AMD EPYC).", "Together these used 47 vCPU-hours and 2.5 min of an H100."]}}